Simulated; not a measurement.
{"formula": "NiPt", "space_group": "I4/mmm", "property": "electric field gradients and quadrupole couplings", "method": {"name": "r²SCAN", "program": "our DFT code", "known_error": "These runs use our DFT code's usual PAW data, as the ground state did."}, "notes": ["The gradients are for atoms at rest. Vzz is the tensor's principal value of largest size. A coupling is the size of eQVzz/h, for the isotope's tabulated quadrupole moment Q (Stone, IAEA, INDC(NDS)-0833, 2021). A site's number counts its element's sites in the structure's order.", "Spin–orbit coupling is left out, which can move the gradients at and beside Pt. In our tests it moved some heavy elements' by next to nothing, and Bi's in Bi₂Se₃ by over half.", "The gradients are those of the magnetic state, whose order, uneven filling of the orbitals or slight distortion can give a site a gradient or an asymmetry that the structure's symmetry forbids. Where it makes a site's atoms differ, the largest is given. An NQR line leaves out the hyperfine field of that order, which would split it.", "The remaining notes are on the crystal's structure and ground state.", "r²SCAN can give a metal moments that are too large, or that the real one lacks, and can choose the wrong order."], "caution": "Some of these results are doubtful; see the notes after them.", "structure": {"cell": {"a": 3.774, "c": 14.761}, "sites": [["Ni", "4d", 0, 0.5, 0.25], ["Ni", "4e", 0, 0, 0.1337], ["Pt", "4c", 0, 0.5, 0], ["Pt", "4e", 0, 0, 0.3639]], "relaxed_in": "r²SCAN", "starting_structure": "a calculated one from the Alexandria database"}, "values": {"sites": {"Ni1": {"Vzz_1e21_V_per_m2": 2.69, "asymmetry": 0.0, "isotope": "61Ni", "quadrupole_coupling_size_MHz": 10.5, "highest_NQR_line_MHz": 5.26}, "Ni2": {"Vzz_1e21_V_per_m2": -1.51, "asymmetry": 0.0, "isotope": "61Ni", "quadrupole_coupling_size_MHz": 5.91, "highest_NQR_line_MHz": 2.96}, "Pt1": {"Vzz_1e21_V_per_m2": -3.95, "asymmetry": 0.32, "Vzz_axis": "at right angles to c"}, "Pt2": {"Vzz_1e21_V_per_m2": -3.78, "asymmetry": 0.0, "Vzz_axis": "along c"}}}, "ground_state": {"method": "r²SCAN", "program": "our DFT code", "energy_above_hull_meV_per_atom": 51, "magnetic_order": "ferromagnetic"}, "notes_on_the_results": {"notes": ["By Löwdin's projections in our DFT code, Pt1's d orbitals hold 9.01 electrons, and dxy + dx²−y² − (dxz + dyz)/2 − dz² is +0.06, with z along the axis of Vzz; Pt2's d orbitals hold 9.03 electrons, and dxy + dx²−y² − (dxz + dyz)/2 − dz² is +0.01, with z along the axis of Vzz. These counts move charge from anions to cations, so they compare only between sites with like neighbours, and to about 0.03 electron. A positive imbalance makes Vzz more positive, but uneven p orbitals, which aren't counted, often outweigh it.", "The gradient at Pt1 and Pt2 is what is left of large parts that cancel.", "The gradient at Ni1 and Ni2 is less sure than the known error says. In our repeats of gradients over 0.3 × 10²¹ V/m² that passed our other checks, our DFT code's and VASP's sizes differed by over a quarter at 17 of 48 sites of Ni, against 4% of the sites of most other elements.", "At Ni1 and Ni2, a coarser mesh of k-points may change the gradient by up to a quarter, or by 0.04 × 10²¹ V/m² where it is small.", "We haven't compared a gradient at Pt1 and Pt2 with measurement, so the known error doesn't cover it.", "The remaining notes are on the crystal's structure and ground state.", "The crystal lies 51 meV per atom above another structure of this formula, one from the Materials Project in space group P4/mmm."]}, "run_times": {"this_property": ["Our DFT code, r²SCAN single point with electric field gradients (8 atoms, 3,888 k-points, spin-polarised): 96 s on 16 vCPUs (Intel Xeon).", "Our DFT code, r²SCAN single point with electric field gradients on a coarser k-mesh as a check, 3 runs (8 atoms, 1,728 k-points, spin-polarised): 89 s to 2.6 min each on 4 vCPUs (Intel Xeon), summing to 6.4 min.", "Our DFT code, r²SCAN search for the lowest filling of the orbitals with electric field gradients on a coarser k-mesh as a check (8 atoms, 1,728 k-points, spin-polarised): 9.6 min on 4 vCPUs (Intel Xeon).", "Our DFT code, r²SCAN single point (8 atoms, 972 k-points, spin-polarised): 98 s on 4 vCPUs (AMD EPYC).", "Together these used 96 vCPU-minutes."]}}